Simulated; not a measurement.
{"property": "how strain changes a hop's barrier", "host": "β-Ga2O3", "formula": "Ga2O3", "defect": "an interstitial Na", "symbol": "Na_i", "method": "Plane-wave PAW DFT, in a supercell of 170 sites with one k-point away from Γ, Gaussian smearing of 0.01 eV and no symmetry, at 0 K and without vibrations, dispersion or spin–orbit coupling. The starts are the lowest form and the highest saddle of the lowest path for long-range travel that a search with elastic bands had found in r²SCAN, without strain and with an older build. r²SCAN relaxed the atoms to 0.005 eV/Å without strain, and to 0.01 at each strain of the series. The saddle, to twice those forces, came from a minimum-mode search that tested its curvature and order once but not its ends, and was mostly followed by relaxations across that mode and our own Newton steps along it. HSE06 and PBEsol each moved the atoms again, without strain. Each method has its own lattice and elastic constants, and its cutoff's middle is 570 eV in r²SCAN, 510 eV in HSE06 and 510 eV in PBEsol. Each relaxed cell was searched for lower electronic states. A strained one starts from the unstrained structure and magnetic order, so another form may come lower under strain. Dipoles come from the stress less the perfect supercell's, averaged over the defect's own symmetry. Charged formation energies have Kumagai and Oba's correction, with r²SCAN's static permittivity and its slope in the strain. Their dipoles take the band edge's own slope, in place of the program's estimated offset. A barrier is a plain difference of energies.", "known_error": "This kind missed its check against measurements. The main methods missed five measured migration volumes, all small, by 93% of their mean size on average. Only one was in a host with a gap, germanium, where r²SCAN has the right sign but over twice the size. No saddle's anisotropy was checked. A migration volume can depend on the supercell's size, mostly in oxides and Ge. In r²SCAN a larger supercell changed 13 of 77 migration volumes by over 10% and 0.5 Å³, with a median of 19% among those. Ten of them were among the 32 in oxides, and two among the five in Ge.", "definitions": "Strain and stress are positive in tension. The conventional cell's a lies along x and its b in the plane of x and y, and tensors are listed as xx, yy, zz, yz, xz and xy. The elastic dipole is minus the formation energy's slope in the strain, with the atoms' chemical potentials fixed. The relaxation volume is that energy's slope in the pressure, where 1 Å³ is 6.24 meV/GPa. It's the crystal's change of volume at a fixed number of sites. An atom's listed neighbours are only its nearest, and may leave out bonds that are over about a tenth longer. A charged defect's values depend on where its electrons go, and have the Fermi level tied to the valence band's top unless they name the conduction band. Where a strain splits either edge, dipoles and slopes take its mean. The barrier is the saddle's energy over the lowest form's, which needn't lie beside it, and leaves out the defect's formation. The migration dipole is the saddle's less the mean over the lowest form's orientations, and a positive migration volume means that pressure raises the barrier. Under biaxial strain the crystal is a film on the named plane with a free face, and under uniaxial stress a bar along the named direction with free sides, both by linear elasticity.", "notes": ["This charge needn't be the stable one at a given Fermi level.", "Without strain, one such path runs only along one line, or any equivalent one, and the search found none as low that spreads further."], "host_crystal": {"space_group": "C2/m", "a_b_c_Å": {"r²SCAN": [12.256, 3.04, 5.809], "HSE06": [12.279, 3.042, 5.808], "PBEsol": [12.279, 3.047, 5.81]}, "β_in_r²SCAN_degrees": 103.8, "volume_per_atom_Å3": {"r²SCAN": 10.51, "HSE06": 10.53, "PBEsol": 10.56}, "bulk_modulus_GPa": {"r²SCAN": 181, "HSE06": 181, "PBEsol": 168}, "elastic_constants_in_r²SCAN_GPa": {"C11": 243, "C12": 126, "C13": 138, "C15": -20, "C22": 355, "C23": 84, "C25": 13, "C33": 355, "C35": 9, "C44": 55, "C46": 19, "C55": 74, "C66": 99}, "band_gap_eV": {"r²SCAN": 3.02, "HSE06": 4.19, "PBEsol": 2.23}, "gap_under_pressure_meV_per_GPa": {"r²SCAN": 45.0, "HSE06": 46.3, "PBEsol": 45.6}}, "lowest_form": {"charge": 1, "net_spin_μB": 0, "structure_in_r²SCAN": {"point_group_within_0.1_Å": "m", "in_words": "One Na lies between the sites, with 1 O at 1.97 Å, 2 O at 2.12 to 2.13 Å, 2 O at 2.41 Å, 2 Ga at 2.42 Å and 3 Ga at 2.69 to 2.85 Å. One O has 3 Ga at 1.87 to 1.98 Å and 1 Na at 1.97 Å, and lies 0.49 Å from a site of O, which in the perfect crystal has 3 neighbours at a mean 1.91 Å.", "nearest_atoms_Å": ["O -0.98 0.00 0.07", "Na 0.98 0.00 -0.07", "Ga -1.17 -0.01 -1.79", "Ga -0.99 1.56 1.29", "Ga -0.98 -1.56 1.29", "O 2.05 1.53 -1.08", "O 2.05 -1.53 -1.08", "O 1.06 1.48 1.84", "O 1.06 -1.48 1.84", "Ga 2.59 1.63 0.72", "Ga 2.59 -1.63 0.72", "Ga 2.38 0.00 -2.36"]}, "Bader_charges_and_volumes_in_r²SCAN": "Na +0.83 e and 6.3 Å³; O -1.35 e and 11.8 Å³; the perfect host's Ga +1.99 e and 7.7 Å³; the perfect host's O -1.33 e and 12.4 Å³", "elastic_dipole_eV": {"r²SCAN": [18.0, 13.2, 3.5, 0.0, 1.6, 0.0], "HSE06": [18.1, 13.1, 3.2, 0.0, 1.8, 0.0], "PBEsol": [17.2, 12.5, 3.6, 0.0, 1.6, 0.0]}, "relaxation_volume_Å3": {"r²SCAN": 11.3, "HSE06": 11.2, "PBEsol": 11.8}, "relaxation_volume_with_the_Fermi_level_at_the_conduction_band_Å3": {"r²SCAN": 18.6, "HSE06": 18.6, "PBEsol": 19.1}}, "saddle": {"charge": 1, "net_spin_μB": 0, "structure_in_r²SCAN": {"point_group_within_0.1_Å": "-1", "in_words": "One Na lies between the sites, with 2 O at 1.97 Å, 2 O at 2.47 Å, 2 Ga at 2.49 Å and 2 Ga at 2.66 Å. One O has 3 Ga at 1.90 to 2.03 Å and 1 Na at 1.97 Å, and lies 0.49 Å from a site of O, which in the perfect crystal has 3 neighbours at a mean 1.91 Å. The host's other largest moves are O by 0.49 Å, Ga by 0.33 Å and Ga by 0.33 Å.", "nearest_atoms_Å": ["O 0.84 0.42 -0.29", "Na -0.84 -0.42 0.29", "Ga 1.12 0.42 1.58", "Ga 0.81 1.91 -1.49", "O -2.53 -1.25 0.87", "Ga 0.90 -1.17 -1.56", "O -1.21 -1.12 -2.04", "O -0.47 0.29 2.63", "Ga -2.81 -1.25 -1.00", "Ga -2.59 0.34 2.15"]}, "Bader_charges_and_volumes_in_r²SCAN": "Na +0.84 e and 6.6 Å³; O -1.35 e and 11.9 Å³", "elastic_dipole_eV": {"r²SCAN": [21.4, 11.6, 4.8, -0.6, 0.9, 5.5], "HSE06": [21.4, 11.5, 4.5, -0.3, 1.2, 5.5], "PBEsol": [20.1, 10.9, 4.8, -0.5, 1.0, 5.0]}, "relaxation_volume_Å3": {"r²SCAN": 12.6, "HSE06": 12.3, "PBEsol": 12.9}, "relaxation_volume_with_the_Fermi_level_at_the_conduction_band_Å3": {"r²SCAN": 19.8, "HSE06": 19.8, "PBEsol": 20.2}}, "hop": {"largest_moves_between_its_ends": "Na by (0.5, -1.5, 0.9) Å", "barrier_eV": {"r²SCAN": 0.4, "HSE06": 0.38, "PBEsol": 0.35}, "migration_dipole_eV": {"r²SCAN": [3.4, -1.6, 1.3, -0.6, -0.6, 5.5], "HSE06": [3.3, -1.6, 1.2, -0.3, -0.6, 5.5], "PBEsol": [2.9, -1.6, 1.2, -0.5, -0.5, 5.0]}, "migration_volume_Å3": {"r²SCAN": 1.2, "HSE06": 1.2, "PBEsol": 1.1}, "slopes_of_the_barrier": {"meV_per_%_of_biaxial_strain": {"(0 0 1)": {"r²SCAN": -8, "HSE06": -9, "PBEsol": -5}}, "meV_per_%_of_strain_under_uniaxial_stress": {"[1 0 0]": {"r²SCAN": -32, "HSE06": -32, "PBEsol": -28}}}, "classical_rates_with_an_assumed_prefactor_of_1e13_per_s": {"at_400_°C": {"log10_of_hops_per_s": {"r²SCAN": 10.0, "HSE06": 10.1, "PBEsol": 10.4}, "factor_at_1_GPa_of_pressure": {"r²SCAN": 0.88, "HSE06": 0.88, "PBEsol": 0.89}, "range_of_the_methods_in_decades": 0.4}, "at_1000_°C": {"log10_of_hops_per_s": {"r²SCAN": 11.4, "HSE06": 11.5, "PBEsol": 11.6}, "factor_at_1_GPa_of_pressure": {"r²SCAN": 0.93, "HSE06": 0.94, "PBEsol": 0.94}, "range_of_the_methods_in_decades": 0.2}}}, "agreement_of_the_methods": "Each of the defect's volumes and slopes has 3 methods. Of the 7 that aren't close to zero, they agree on every sign, and their range is a median 5% of the largest size.", "series_in_r²SCAN": {"hydrostatic_pressure": {"volume_change_%": [-1.5, 0.0, 1.5], "pressure_GPa": [2.8, 0.0, -2.63], "lowest_form": {"mean_distance_from_Na_to_its_3_nearest_O_Å": [2.064, 2.073, 2.081]}, "saddle": {"mean_distance_from_Na_to_its_2_nearest_O_Å": [1.959, 1.967, 1.975]}, "barrier_eV": [0.416, 0.395, 0.375]}, "biaxial_strain_on_(0 0 1)": {"strain_%": [-2.0, -1.0, 0.0, 1.0, 2.0], "stress_GPa": [-6.97, -3.54, 0.0, 3.55, 7.05], "volume_change_per_unit_strain": 1.37, "lowest_form": {"mean_distance_from_Na_to_its_3_nearest_O_Å": [2.051, 2.061, 2.073, 2.085, 2.097]}, "saddle": {"mean_distance_from_Na_to_its_2_nearest_O_Å": [1.946, 1.957, 1.967, 1.978, 1.99]}, "barrier_eV": [0.408, 0.402, 0.395, 0.386, 0.372]}, "uniaxial_stress_along_[1 0 0]": {"strain_%": [-1.0, 0.0, 1.0], "stress_GPa": [-1.54, 0.0, 1.56], "volume_change_per_unit_strain": 0.38, "lowest_form": {"mean_distance_from_Na_to_its_3_nearest_O_Å": [2.072, 2.073, 2.074]}, "saddle": {"mean_distance_from_Na_to_its_2_nearest_O_Å": [1.964, 1.967, 1.97]}, "barrier_eV": [0.427, 0.395, 0.363]}}, "run_times": ["r²SCAN relaxation and search for lower states of the perfect supercell, in the DFT code (170 atoms): 139 s on 8 vCPUs (AMD EPYC).", "r²SCAN relaxation and search for lower states, in the DFT code (171 atoms): 136 s on 8 vCPUs (AMD EPYC).", "r²SCAN relaxations and searches for lower states under strain of the perfect supercell, in the DFT code, 3 runs (170 atoms): 254 to 506 s each on 8 vCPUs (AMD EPYC).", "r²SCAN relaxations and searches for lower states under strain, in the DFT code (171 atoms): 1,638 s on 8 vCPUs (AMD EPYC).", "r²SCAN saddle search and search for lower states, in the DFT code (171 atoms): 673 s on 8 vCPUs (AMD EPYC).", "r²SCAN saddle searches and searches for lower states under strain, in the DFT code (171 atoms): 1,383 s on 8 vCPUs (AMD EPYC).", "HSE06 relaxation and search for lower states of the perfect supercell, in the DFT code (170 atoms): 29 s on one H200.", "HSE06 relaxation and search for lower states, in the DFT code (171 atoms): 36 s on one H200.", "HSE06 saddle search and search for lower states, in the DFT code (171 atoms): 33 s on one H100.", "PBEsol relaxation and search for lower states of the perfect supercell, in the DFT code (170 atoms): 99 s on 8 vCPUs (AMD EPYC).", "PBEsol relaxation and search for lower states, in the DFT code (171 atoms): 104 s on 8 vCPUs (AMD EPYC).", "PBEsol saddle search and search for lower states, in the DFT code (171 atoms): 125 s on 8 vCPUs (AMD EPYC)."]}